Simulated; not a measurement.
{"material": "amorphous SiO₂/largely crystalline HfO₂ with an oxide layer of 50% Al and 50% Na", "family": "dipole layers between amorphous silica and largely crystalline hafnia", "design": {"dopant": "Na", "codopant": "Al", "share": 50}, "added_cations_1e14_per_cm2": {"Al": 3.63, "Na": 3.63}, "method": "Learned potentials made this structure. NEP89 quenched the two films, and PET-MAD relaxed them, and then, with every mass set to 25 u, melted the middle of the stack at 5000 K, held it at 3200 K for 4.5 ps, cooled it to 1400 K in 9 ps and then to 100 K, and relaxed it. r²SCAN at 500 eV (PAW, Γ point, dipole correction) then relaxed it for up to 12 steps, towards 0.12 eV/Å. Atoms tagged 0 stayed where the potentials put them, and those tagged 2 moved as one body. The undoped stacks' and crystalline oxides' values were calculated beforehand in the DFT code, with the same PAW files. A threshold shift is the vacuum step of a blank, which is the same stack with a layer of HfO₂, less this stack's.", "check_against_measurements": "This method missed its check: for six elements, differences between mean shifts were 0.32 V off, where 0.25 was allowed and predicting no change gives 0.44. That supports a large change's direction, and not its size. The other quantities are unchecked. Measured with Al alone, in other stacks: +40 mV for each 10¹⁴/cm² (Suarez-Segovia et al., IEEE Electron Device Letters), and +0.12 V for 0.56 nm of its oxide (Zheng et al., IEEE Transactions on Electron Devices, 2022). No measured shift was compared for Na.", "limits": "There is no silicon channel, gate metal or fixed charge, and the layer was put at the interface by hand. The potentials have no explicit long-range electrostatics. PET-MAD's energies favour large dipoles more than r²SCAN's do, so it probably exaggerates differences between layers. The slab's free faces can set its gap. The melt's height is fixed by an assumed volume for each oxide, which the added thickness mostly repeats.", "note": "This is one small glass. Its step scatters from glass to glass by 0.6 to 1.2 V, depending on the layer, so only the mean of many is a prediction. A state's shares are as the DFT code divides it among the atoms, and another division would give other shares.", "zero_of_the_shifts": "The blank only adds HfO₂ to HfO₂, which should shift nothing, yet its vacuum step lies 0.26 ± 0.05 V from that of the stack with no layer, for an unknown cause. So the zero of these shifts is unsure by about that much, and those from the blank were mostly more negative than the measured ones.", "threshold_shift_of_all_cells_V": {"mean": -0.811, "standard_error": 0.077, "cells": 125, "mean_from_the_stack_with_no_layer": -0.545}, "r2SCAN": {"vacuum_step_hafnia_less_silica_eV": -0.59, "slab_gap_eV": 3.959, "highest_filled_state_shares": {"O": 0.94, "Si": 0.0, "Hf": 0.03, "Na": 0.01, "Al": 0.02}, "lowest_empty_state_shares": {"O": 0.47, "Si": 0.02, "Hf": 0.47, "Na": 0.02, "Al": 0.03}, "threshold_shift_V": -0.7, "largest_force_left_eV_per_angstrom": 0.817, "dopants": {"Al": {"effective_coordination_number": 3.76, "oxygen_bond_angstrom": 1.776, "share_of_its_oxygens_on_Si": 0.46, "share_of_its_oxygens_on_Hf": 0.46}, "Na": {"effective_coordination_number": 5.27, "oxygen_bond_angstrom": 2.453, "share_of_its_oxygens_on_Si": 0.76, "share_of_its_oxygens_on_Hf": 0.29}}, "Si_O_Si_bridges": 43, "oxygens_on_one_Si": 10, "O_O_bonds": 0}, "structure_from_the_learned_potentials": {"cell_angstrom": [10.5, 10.5, 28.0], "elements": "O Si O Si O O O Si Si Si Si O O O O O O O Si O O O O O O O O Si Si O O O Si Si Si Si O O O O O Si O Si Si O O Si O O O Si Si Si O O Si O O O O O O O O O O Si Si O O Si O O O Hf Hf O O O O Hf Hf O O Hf O O O Hf Hf O Hf O O O O O O Hf Hf Hf O Hf Hf O O O O O O O O O Hf Hf Hf O O O O Hf Hf O O O Hf O O Hf O Hf Hf O Hf O O O O Hf O O O O O O O Na Al Al O Na O Al O Na Na O O Al", "tags": "0001110010001000011100110010001011000011000011100001111111001111101111101221112211222212211111211122221112111111111222212222221111212121221222221111111111111111", "positions_angstrom": [[5.39, 8.342, 5.655], [2.246, 3.444, 5.738], [2.34, 6.485, 7.722], [2.558, 8.9, 11.198], [9.16, 5.216, 10.502], [6.382, 9.143, 12.731], [1.194, 2.421, 5.021], [0.856, 8.887, 6.237], [7.922, 4.406, 9.866], [4.861, 2.137, 6.353], [2.404, 6.354, 6.093], [0.125, 1.775, 7.346], [9.622, 9.34, 10.263], [1.341, 10.381, 5.799], [5.27, 7.155, 7.97], [6.27, 3.005, 6.365], [5.158, 4.375, 8.213], [3.494, 3.716, 10.086], [1.589, 1.179, 11.036], [5.398, 6.635, 12.279], [3.773, 2.955, 5.446], [7.704, 4.504, 8.249], [9.339, 8.994, 12.979], [3.316, 4.692, 12.706], [3.962, 6.274, 5.725], [1.108, 8.76, 7.834], [2.634, 7.962, 9.855], [6.443, 4.4, 7.218], [5.823, 9.786, 6.268], [7.312, 9.922, 5.679], [7.44, 0.29, 10.109], [1.628, 7.661, 5.498], [6.686, 5.637, 12.288], [7.082, 1.743, 10.716], [0.986, 2.712, 8.326], [5.941, 8.342, 8.826], [6.418, 5.698, 6.226], [5.719, 9.681, 7.897], [2.67, 10.476, 10.878], [1.116, 8.564, 11.861], [4.353, 1.982, 7.904], [0.433, 1.247, 5.842], [5.031, 0.62, 5.795], [8.786, 10.09, 6.232], [2.588, 6.704, 17.035], [5.325, 8.335, 10.316], [3.698, 8.502, 12.254], [1.553, 7.498, 8.736], [9.752, 8.802, 5.969], [9.444, 0.815, 5.38], [1.853, 4.984, 5.403], [2.631, 3.926, 11.541], [0.177, 5.147, 9.998], [5.308, 8.246, 11.992], [0.287, 0.549, 11.794], [2.118, 2.404, 11.963], [10.238, 9.48, 11.777], [5.66, 2.286, 10.108], [0.121, 3.906, 8.973], [8.699, 10.322, 7.847], [7.551, 8.308, 9.042], [6.675, 5.05, 10.715], [6.44, 4.369, 13.285], [0.381, 6.626, 9.373], [1.438, 1.758, 9.539], [2.088, 3.343, 7.337], [1.32, 4.833, 11.08], [8.364, 9.712, 9.316], [4.635, 3.049, 9.115], [8.166, 2.841, 10.191], [7.166, 1.789, 12.32], [5.295, 6.881, 6.368], [8.922, 3.468, 14.301], [7.74, 0.544, 22.975], [7.412, 9.294, 21.162], [2.08, 3.827, 17.458], [7.262, 0.797, 17.231], [7.127, 0.353, 15.31], [10.181, 0.549, 22.924], [4.884, 9.3, 20.966], [0.651, 7.497, 19.43], [9.999, 4.796, 15.308], [1.05, 4.044, 21.45], [2.489, 4.043, 22.977], [4.931, 7.549, 22.924], [8.886, 5.794, 22.55], [6.069, 4.078, 19.338], [7.74, 4.044, 22.979], [2.163, 2.294, 21.163], [9.948, 2.177, 18.791], [7.288, 7.5, 17.165], [8.904, 5.352, 16.928], [7.427, 4.029, 17.798], [6.09, 0.606, 19.201], [2.49, 0.543, 22.977], [2.453, 0.127, 15.439], [3.366, 7.238, 18.389], [0.759, 0.562, 19.379], [7.412, 2.296, 21.163], [3.635, 5.794, 22.552], [3.636, 9.293, 22.55], [6.3, 4.046, 21.452], [8.872, 7.605, 18.315], [4.726, 5.737, 18.78], [10.19, 9.264, 18.83], [2.162, 9.294, 21.162], [1.265, 4.013, 15.517], [6.248, 5.747, 17.287], [3.541, 0.578, 19.132], [0.807, 4.043, 19.156], [2.574, 7.602, 15.707], [3.53, 4.072, 19.037], [6.064, 2.466, 17.335], [8.813, 4.108, 19.196], [4.613, 2.295, 18.831], [1.049, 0.544, 21.451], [8.886, 2.295, 22.552], [10.181, 4.05, 22.921], [10.135, 2.301, 20.966], [3.35, 2.293, 17.193], [7.741, 7.544, 22.976], [1.05, 7.544, 21.449], [8.886, 9.294, 22.551], [2.49, 7.543, 22.975], [10.134, 9.303, 20.965], [10.134, 5.803, 20.965], [4.921, 9.412, 18.834], [6.525, 9.291, 17.447], [8.849, 0.314, 18.474], [10.127, 5.83, 18.804], [2.162, 5.793, 21.162], [2.198, 0.458, 17.469], [6.3, 7.544, 21.451], [3.794, 9.564, 17.256], [6.299, 0.544, 21.45], [0.827, 2.129, 17.361], [7.413, 5.793, 21.164], [10.181, 7.549, 22.921], [3.526, 5.341, 16.804], [3.635, 2.293, 22.552], [4.885, 2.3, 20.968], [4.93, 4.048, 22.923], [4.931, 0.546, 22.923], [4.884, 5.803, 20.967], [8.583, 2.452, 17.212], [4.959, 8.792, 14.902], [7.699, 8.006, 15.165], [1.85, 6.74, 13.583], [8.81, 7.517, 13.794], [7.54, 3.031, 13.431], [10.125, 6.475, 14.346], [4.411, 5.981, 9.937], [1.128, 5.956, 17.353], [6.524, 9.376, 14.528], [7.96, 6.468, 12.695], [1.654, 1.943, 14.45], [4.46, 5.01, 14.614], [5.927, 7.514, 19.239], [0.878, 9.434, 17.362], [3.443, 9.178, 15.573]]}, "structure_after_r2SCAN": {"cell_angstrom": [10.5, 10.5, 28.0], "elements": "O Si O Si O O O Si Si Si Si O O O O O O O Si O O O O O O O O Si Si O O O Si Si Si Si O O O O O Si O Si Si O O Si O O O Si Si Si O O Si O O O O O O O O O O Si Si O O Si O O O Hf Hf O O O O Hf Hf O O Hf O O O Hf Hf O Hf O O O O O O Hf Hf Hf O Hf Hf O O O O O O O O O Hf Hf Hf O O O O Hf Hf O O O Hf O O Hf O Hf Hf O Hf O O O O Hf O O O O O O O Na Al Al O Na O Al O Na Na O O Al", "tags": "0001110010001000011100110010001011000011000011100001111111001111101111101221112211222212211111211122221112111111111222212222221111212121221222221111111111111111", "positions_angstrom": [[5.39, 8.342, 5.655], [2.246, 3.444, 5.738], [2.34, 6.485, 7.722], [2.589, 8.939, 11.125], [9.105, 5.236, 10.463], [6.56, 9.176, 12.33], [1.194, 2.421, 5.021], [0.856, 8.887, 6.237], [7.866, 4.398, 9.882], [4.861, 2.137, 6.353], [2.404, 6.354, 6.093], [0.125, 1.775, 7.346], [9.641, 9.49, 10.179], [1.341, 10.381, 5.799], [5.27, 7.155, 7.97], [6.27, 3.005, 6.365], [5.158, 4.375, 8.213], [3.334, 3.748, 9.895], [1.7, 1.237, 11.017], [5.518, 6.658, 12.438], [3.773, 2.955, 5.446], [7.704, 4.504, 8.249], [9.286, 9.2, 12.807], [3.478, 4.892, 12.289], [3.962, 6.274, 5.725], [1.108, 8.76, 7.834], [2.654, 8.002, 9.795], [6.443, 4.4, 7.218], [5.823, 9.786, 6.268], [7.312, 9.922, 5.679], [7.312, 0.312, 9.956], [1.628, 7.661, 5.498], [6.694, 5.51, 12.414], [6.972, 1.738, 10.615], [0.986, 2.712, 8.326], [5.941, 8.342, 8.826], [6.418, 5.698, 6.226], [5.719, 9.681, 7.897], [2.772, 10.525, 10.862], [1.116, 8.669, 11.738], [4.353, 1.982, 7.904], [0.433, 1.247, 5.842], [5.031, 0.62, 5.795], [8.786, 10.09, 6.232], [2.561, 7.052, 16.388], [5.298, 8.205, 10.289], [3.687, 8.403, 12.159], [1.553, 7.498, 8.736], [9.752, 8.802, 5.969], [9.444, 0.815, 5.38], [1.853, 4.984, 5.403], [2.613, 3.982, 11.391], [0.128, 5.142, 10.004], [5.337, 8.231, 11.982], [0.366, 0.664, 11.761], [2.222, 2.476, 11.912], [10.279, 9.62, 11.669], [5.554, 2.361, 10.098], [0.121, 3.906, 8.973], [8.699, 10.322, 7.847], [7.553, 8.312, 9.044], [6.656, 5.033, 10.797], [6.421, 4.184, 13.339], [0.403, 6.622, 9.405], [1.483, 1.75, 9.509], [2.088, 3.343, 7.337], [1.194, 4.791, 11.149], [8.322, 9.741, 9.294], [4.564, 3.088, 9.067], [8.102, 2.825, 10.151], [6.992, 1.665, 12.188], [5.295, 6.881, 6.368], [8.979, 3.302, 13.799], [7.639, 0.85, 22.284], [7.311, 9.6, 20.47], [1.975, 4.138, 16.767], [7.159, 1.113, 16.725], [7.164, 0.907, 14.678], [10.08, 0.855, 22.233], [4.782, 9.606, 20.274], [0.597, 7.806, 18.73], [9.848, 4.966, 14.59], [0.948, 4.35, 20.759], [2.388, 4.348, 22.285], [4.829, 7.854, 22.232], [8.785, 6.1, 21.859], [5.96, 4.38, 18.66], [7.639, 4.35, 22.288], [2.062, 2.6, 20.471], [9.883, 2.494, 18.127], [7.131, 7.823, 16.704], [8.901, 5.574, 16.268], [7.366, 4.345, 17.152], [5.97, 0.926, 18.533], [2.389, 0.849, 22.285], [2.255, 0.443, 14.72], [3.359, 7.618, 17.724], [0.682, 0.881, 18.674], [7.311, 2.601, 20.472], [3.533, 6.099, 21.86], [3.534, 9.598, 21.859], [6.198, 4.351, 20.76], [8.806, 7.887, 17.684], [4.634, 6.004, 18.107], [10.121, 9.555, 18.146], [2.061, 9.6, 20.471], [1.151, 4.336, 14.851], [6.179, 6.028, 16.643], [3.438, 0.882, 18.452], [0.702, 4.308, 18.442], [2.584, 7.935, 15.056], [3.418, 4.379, 18.372], [5.976, 2.79, 16.67], [8.72, 4.428, 18.564], [4.504, 2.607, 18.16], [0.948, 0.85, 20.76], [8.785, 2.6, 21.861], [10.08, 4.355, 22.229], [10.034, 2.607, 20.275], [3.266, 2.616, 16.514], [7.64, 7.85, 22.284], [0.949, 7.85, 20.757], [8.784, 9.6, 21.86], [2.389, 7.848, 22.283], [10.033, 9.609, 20.273], [10.032, 6.109, 20.274], [4.741, 9.715, 18.136], [6.362, 9.657, 16.76], [8.747, 0.595, 17.871], [10.069, 6.14, 18.114], [2.061, 6.098, 20.47], [2.083, 0.781, 16.74], [6.198, 7.85, 20.759], [3.672, 9.93, 16.524], [6.198, 0.849, 20.758], [0.706, 2.434, 16.621], [7.311, 6.099, 20.473], [10.08, 7.855, 22.23], [3.476, 5.666, 16.178], [3.534, 2.599, 21.861], [4.784, 2.606, 20.276], [4.829, 4.354, 22.232], [4.83, 0.851, 22.231], [4.782, 6.108, 20.275], [8.49, 2.727, 16.609], [4.944, 9.383, 14.231], [7.67, 8.391, 14.781], [1.981, 6.656, 13.256], [8.833, 7.7, 13.574], [7.398, 2.656, 13.526], [10.278, 6.764, 13.924], [4.455, 5.952, 10.218], [1.134, 6.268, 16.736], [6.614, 9.78, 14.029], [8.031, 6.243, 12.881], [0.638, 2.001, 14.082], [4.369, 4.544, 14.331], [5.878, 7.828, 18.535], [0.743, 9.772, 16.642], [3.34, 9.552, 14.836]]}, "run_times": ["melt and quench of 2 cells with the learned potential PET-MAD, 64 runs (160 atoms): 2,497 to 6,176 s each on 4 vCPUs (AMD EPYC, Intel Xeon).", "r²SCAN relaxation, 125 runs (160 atoms): 102 to 936 s each on 16 vCPUs (AMD EPYC, Intel Xeon).", "HSE06 single point, 4 runs (160 atoms): 386 to 855 s each on 16 vCPUs (AMD EPYC, Intel Xeon)."]}